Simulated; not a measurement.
{"formula": "Cu3Ti8S16", "space_group": "C2/m", "property": "electric field gradients and quadrupole couplings", "method": {"name": "r²SCAN", "program": "dft", "known_error": "In our tests on 74 crystals, 83 quadrupole couplings of various elements lay typically 10% from the measured ones, and within 25% four times in five, though small ones can be far off."}, "notes": ["The gradients are for atoms at rest. Vzz is the tensor's principal value of largest size. A coupling is the size of eQVzz/h, for the isotope's tabulated quadrupole moment Q (Stone, IAEA, INDC(NDS)-0833, 2021). A site's number counts its element's sites in the structure's order."], "caution": "Some of these results are doubtful; see the notes after them.", "structure": {"cell": {"a": 11.694, "b": 13.673, "c": 5.909, "beta": 90.24}, "sites": [["Cu", "2a", 0, 0, 0], ["Cu", "4h", 0, 0.366, 0.5], ["Ti", "4e", 0.25, 0.25, 0], ["Ti", "4i", 0.2549, 0, 0.0043], ["Ti", "8j", 0.2467, 0.1251, 0.4996], ["S", "4i", 0.1265, 0, 0.3327], ["S", "4i", 0.3743, 0, 0.6672], ["S", "8j", 0.1285, 0.1242, 0.8346], ["S", "8j", 0.1275, 0.2498, 0.3315], ["S", "8j", 0.1265, 0.3737, 0.831]], "relaxed_in": "r²SCAN", "starting_structure": "a calculated one from the Materials Project"}, "values": {"sites": {"Cu1": {"Vzz_1e21_V_per_m2": 1.14, "asymmetry": 0.03, "Vzz_axis": "along a", "isotope": "63Cu", "quadrupole_coupling_size_MHz": 6.05, "highest_NQR_line_MHz": 3.03}, "Cu2": {"Vzz_1e21_V_per_m2": 0.93, "asymmetry": 0.45, "Vzz_axis": "along a", "isotope": "63Cu", "quadrupole_coupling_size_MHz": 4.96, "highest_NQR_line_MHz": 2.56}, "Ti1": {"Vzz_1e21_V_per_m2": -1.97, "asymmetry": 0.09, "isotope": "49Ti", "quadrupole_coupling_size_MHz": 11.8, "highest_NQR_line_MHz": 2.52}, "Ti2": {"Vzz_1e21_V_per_m2": -1.95, "asymmetry": 0.3, "isotope": "49Ti", "quadrupole_coupling_size_MHz": 11.7, "highest_NQR_line_MHz": 2.48}, "Ti3": {"Vzz_1e21_V_per_m2": -1.91, "asymmetry": 0.23, "isotope": "49Ti", "quadrupole_coupling_size_MHz": 11.4, "highest_NQR_line_MHz": 2.43}, "S1": {"Vzz_1e21_V_per_m2": 3.27, "asymmetry": 0.05, "isotope": "33S", "quadrupole_coupling_size_MHz": 5.48, "highest_NQR_line_MHz": 2.74}, "S2": {"Vzz_1e21_V_per_m2": -2.86, "asymmetry": 0.64, "isotope": "33S", "quadrupole_coupling_size_MHz": 4.8, "highest_NQR_line_MHz": 2.56}, "S3": {"Vzz_1e21_V_per_m2": 3.17, "asymmetry": 0.02, "isotope": "33S", "quadrupole_coupling_size_MHz": 5.31, "highest_NQR_line_MHz": 2.66}, "S4": {"Vzz_1e21_V_per_m2": 3.35, "asymmetry": 0.11, "isotope": "33S", "quadrupole_coupling_size_MHz": 5.62, "highest_NQR_line_MHz": 2.81}, "S5": {"Vzz_1e21_V_per_m2": 3.3, "asymmetry": 0.06, "isotope": "33S", "quadrupole_coupling_size_MHz": 5.54, "highest_NQR_line_MHz": 2.77}}}, "ground_state": {"method": "r²SCAN", "program": "dft", "energy_above_hull_meV_per_atom": 39, "magnetic_order": "none"}, "notes_on_the_results": {"notes": ["At Cu2, a coarser mesh of k-points changes the gradient by 5%.", "By Löwdin's projections, Cu1's d orbitals hold 9.70 electrons, and dxy + dx²−y² − (dxz + dyz)/2 − dz² is +0.05, with z along the axis of Vzz; Cu2's d orbitals hold 9.70 electrons, and dxy + dx²−y² − (dxz + dyz)/2 − dz² is +0.04, with z along the axis of Vzz. These counts move charge from anions to cations, so they compare only between sites with like neighbours, and to about 0.03 electron. A positive imbalance makes Vzz more positive, but uneven p orbitals, which aren't counted, often outweigh it.", "At Ti1, Ti2, Ti3, S1, S2, S3, S4 and S5, a coarser mesh of k-points may change the gradient by up to a quarter, or by 0.04 × 10²¹ V/m² where it is small."]}, "run_times": {"this_property": ["r²SCAN single point with electric field gradients, 2 runs (27 atoms): 34 s (120 k-points) and 46 s (240 k-points) on 16 vCPUs (Intel Xeon).", "r²SCAN single point (27 atoms, 216 k-points): 67 s on 16 vCPUs (Intel Xeon).", "Together these used 39 vCPU-minutes."]}}